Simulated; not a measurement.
{"formula": "La2O3", "space_group": "P-3m1", "property": "point defect", "of": {"defect": "interstitial Li"}, "method": {"name": "r²SCAN supercell at one k-point, searched from several starting structures in PBEsol, corrected for its size, and set against HSE06's band edges, with the energies of the states that are stable or nearly so from a larger supercell of 120 atoms", "program": "VASP 6.6.1, with our DFT code for the band edges and the permittivity, and pydefect 0.10.1 for the correction", "known_error": "This sort of defect wasn't checked systematically, but donors' levels deeper than 0.1 eV were 0.4 eV from measured ones on average, and anion vacancies' 0.6 eV; formation energies were 0.5 eV off for Schottky and Frenkel pairs, nearly all in halides, and a like calculation of neutral oxygen vacancies was 0.8 eV off; those tests had no larger supercell."}, "notes": ["Charges from +1 to −1 were calculated, in a supercell of 60 atoms whose images lie 10.0 Å apart. There, at one mean-value k-point, away from Γ, VASP relaxed nine defect structures with PBEsol, and then, with r²SCAN, the best at each charge that the defect held. A relaxation stops, often at its first step in the second functional, once it is predicted to gain under 4 meV more in the first or 8 meV in the second, and that gain is counted. One that runs out of steps may have up to 50 meV left. The size correction (after Kumagai and Oba) uses a static permittivity of 26 to 27 by axis.", "Only its likeliest places were calculated, so a lower one may have been missed. Only the nearest neighbours are listed, so longer bonds may be left out. HSE06 often makes so wide a gap too narrow, by a few tenths of an eV or, in the widest, by over 2 eV, so levels may lie further from one edge or both than is given, and one just inside the true gap may be missed. The edges' error also passes into the formation energies of charged states, and of those with a shallow or localised carrier.", "The remaining notes are on the crystal's structure and ground state.", "The gap in r²SCAN is typically 20 to 30% too narrow, by our tests."], "caution": "Some of these results are doubtful; see the notes after them.", "values": {"host_band_gap_eV": 5.29, "stable_charges": [1, 0], "further_charges_may_be_stable": true, "transition_levels": [{"charges": "+1/0", "above_valence_band_eV": null, "below_conduction_band_eV": null}], "formation_energy_with_fermi_level_at_valence_band_top_eV": {"+1": -2.73, "0": null}, "formation_energy_with_fermi_level_in_mid_gap_eV": -0.08, "growth_for_these_energies": {"favours_the_defect": "most", "chemical_potentials_from_elements_at_0_K_eV": {"Li": 0.0}, "in_equilibrium_with": ["elemental Li"]}}, "structure": {"cell": {"a": 3.935, "c": 6.126}, "sites": [["La", "2d", "1/3", "2/3", 0.2461], ["O", "1a", 0, 0, 0], ["O", "2d", "1/3", "2/3", 0.6461]], "relaxed_in": "r²SCAN", "starting_structure": "a calculated one from the Materials Project"}, "ground_state": {"method": "r²SCAN", "program": "our DFT code", "energy_above_hull_meV_per_atom": 0, "magnetic_order": "none"}, "notes_on_the_results": {"notes": ["Aligned by the mean electrostatic potential, HSE06's valence-band top lies 0.69 eV below r²SCAN's, and its conduction-band bottom 0.36 eV above r²SCAN's, whose gap is 4.24 eV with the supercell's settings. Unless it is said below, a deep level stays put while those edges move, so its depth changes by that edge's shift.", "With r²SCAN, VASP also relaxed the states that are stable or nearly so in a larger supercell, of 120 atoms whose images lie 13.6 Å apart, and corrected them likewise. That changed their energies by 0.00 eV at +1. The results include those changes, while the structures and any other state's energy are the first cell's. Counting from the valence-band top, the first cell alone gave (+1/0) not settled.", "The level (+1/0) isn't settled: at a charge of 0, the search for a trapped electron found only one that has at most a quarter of its orbital on any one atom, and whose depth this method can't give. It isn't known whether the defect can turn negative.", "At a charge of +1, it has 6 O at 2.21 to 2.47 Å.", "Much of the conduction-band bottom lies on La, whose 4f levels r²SCAN misplaces, so the defect's levels are less sure than usual.", "These further numbers aren't settled. A state at a charge of 0 isn't counted, since a carrier might trap itself more deeply. If it is counted, then by r²SCAN's own states, at +1, 0 and −1, (+1/0) lies 0.55 eV below the conduction-band bottom. At a charge of 0 the search for a trapped electron found one that is bound by 0.62 eV, but only 13% of it lies on its leading atom. The distortion that traps the electron costs 0.85 eV, so that its light would peak at 3.82 eV.", "These numbers aren't settled, and are only for information. With the Fermi level at the valence-band top, the formation energy came out at 2.53 eV or less at a charge of 0. A bound isn't a run's energy, but that of the next charge with a weakly bound carrier added.", "With the Fermi level less than 2.73 eV above the valence-band top its energy is below zero, so it would form until it had pushed the Fermi level back."]}, "run_times": {"this_property": ["Our DFT code, r²SCAN single point (5 atoms, 144 k-points): 5 s on 4 vCPUs (AMD EPYC).", "Our DFT code, HSE06 single point with band energies (5 atoms, 75 k-points, bands at 7 k-points): 27 s on 16 vCPUs (AMD EPYC).", "Our DFT code, r²SCAN single point with band energies (5 atoms, 288 k-points, bands at 4 k-points): 5 s on 4 vCPUs (AMD EPYC).", "Our DFT code, r²SCAN DFPT Γ-point phonons, permittivity and Born charges with their ground state (5 atoms, 144 k-points, further k-points of its own for the field's response): 17 s on 4 vCPUs (AMD EPYC).", "pydefect, finite-size charge corrections, 18 runs: 2 to 4 s each on 4 vCPUs, summing to 42 s.", "Its runs, timed or not, include those on the perfect crystal, and any on an element, but not those behind its hull of competing phases."]}}